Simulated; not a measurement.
{"formula": "BaCa2WN4", "space_group": "Pmn2_1", "property": "infrared spectrum", "method": {"name": "r²SCAN, from the harmonic vibrations at Γ and the Born charges", "program": "dft", "known_error": "In our tests of r²SCAN on 200 measured infrared and Raman lines of 41 crystals, half of the frequencies were within 1.6% and nine in ten within 7%, soft ones worst, but no intensity was compared with a measurement."}, "notes": ["By symmetry, the optical modes are 10A2, seen in Raman spectra alone; and 13A1 + 9B1 + 13B2, seen in both Raman and infrared spectra.", "Only a few kinds of bond are examined in naming a mode's motion, so it may also stretch others.", "The lines are at their harmonic, transverse frequencies. Stability away from Γ wasn't calculated. Intensities are areas, averaged over directions and for a mole of the formula as it's written. A relative one has the largest as 100, and is null where symmetry forbids the line. Brackets give the direction of the field that is absorbed. Only the main shares of the kinetic energy are given.", "The values leave out spin–orbit coupling.", "The remaining notes are on the crystal's structure and ground state.", "The gap in r²SCAN is typically 20 to 30% too narrow, by our tests."], "values": {"infrared_active_lines": 35, "strongest_line_cm-1": 689, "its_intensity_km_per_mol": 2285, "total_intensity_km_per_mol": 8158, "highest_polar_longitudinal_frequency_cm-1": 898, "lines": [{"frequency_cm-1": 59, "symmetry": "A2", "relative_intensity": null, "raman_active": true, "kinetic_energy": "Ba 64%, W 20%"}, {"frequency_cm-1": 76, "symmetry": "A1 (∥ c)", "relative_intensity": 0, "raman_active": true, "kinetic_energy": "Ba 84%"}, {"frequency_cm-1": 89, "symmetry": "B2 (∥ b)", "relative_intensity": 0, "raman_active": true, "kinetic_energy": "Ba 92%"}, {"frequency_cm-1": 102, "symmetry": "B2 (∥ b)", "relative_intensity": 0, "raman_active": true, "kinetic_energy": "W 63%, Ba 17%", "motion": "shifts WN₄ groups"}, {"frequency_cm-1": 106, "symmetry": "A2", "relative_intensity": null, "raman_active": true, "kinetic_energy": "Ca 70%, N 29%"}, {"frequency_cm-1": 108, "symmetry": "A1 (∥ c)", "relative_intensity": 1, "raman_active": true, "kinetic_energy": "W 57%, Ba 28%", "motion": "shifts WN₄ groups"}, {"frequency_cm-1": 116, "symmetry": "B1 (∥ a)", "relative_intensity": 1, "raman_active": true, "kinetic_energy": "Ba 61%"}, {"frequency_cm-1": 124, "symmetry": "A1 (∥ c)", "relative_intensity": 3, "raman_active": true, "kinetic_energy": "W 41%, Ba 41%"}, {"frequency_cm-1": 128, "symmetry": "B2 (∥ b)", "relative_intensity": 2, "raman_active": true, "kinetic_energy": "Ba 53%, W 32%"}, {"frequency_cm-1": 141, "symmetry": "A2", "relative_intensity": null, "raman_active": true, "kinetic_energy": "W 55%, Ba 28%", "motion": "shifts WN₄ groups"}, {"frequency_cm-1": 181, "symmetry": "A2", "relative_intensity": null, "raman_active": true, "kinetic_energy": "Ca 90%"}, {"frequency_cm-1": 184, "symmetry": "B1 (∥ a)", "relative_intensity": 5, "raman_active": true, "kinetic_energy": "Ca 62%, N 24%"}, {"frequency_cm-1": 191, "symmetry": "B1 (∥ a)", "relative_intensity": 7, "raman_active": true, "kinetic_energy": "Ca 62%, W 19%, N 19%"}, {"frequency_cm-1": 196, "symmetry": "B2 (∥ b)", "relative_intensity": 4, "raman_active": true, "kinetic_energy": "N 51%, Ca 38%"}, {"frequency_cm-1": 202, "symmetry": "A1 (∥ c)", "relative_intensity": 3, "raman_active": true, "kinetic_energy": "Ca 61%, N 21%"}, {"frequency_cm-1": 216, "symmetry": "A1 (∥ c)", "relative_intensity": 7, "raman_active": true, "kinetic_energy": "Ca 54%, N 24%"}, {"frequency_cm-1": 229, "symmetry": "A2", "relative_intensity": null, "raman_active": true, "kinetic_energy": "Ca 93%"}, {"frequency_cm-1": 233, "symmetry": "B1 (∥ a)", "relative_intensity": 0, "raman_active": true, "kinetic_energy": "Ca 96%"}, {"frequency_cm-1": 247, "symmetry": "B2 (∥ b)", "relative_intensity": 6, "raman_active": true, "kinetic_energy": "Ca 77%"}, {"frequency_cm-1": 250, "symmetry": "A1 (∥ c)", "relative_intensity": 3, "raman_active": true, "kinetic_energy": "Ca 94%"}, {"frequency_cm-1": 268, "symmetry": "B2 (∥ b)", "relative_intensity": 0, "raman_active": true, "kinetic_energy": "Ca 65%, N 32%"}, {"frequency_cm-1": 276, "symmetry": "B2 (∥ b)", "relative_intensity": 0, "raman_active": true, "kinetic_energy": "Ca 80%"}, {"frequency_cm-1": 276, "symmetry": "A2", "relative_intensity": null, "raman_active": true, "kinetic_energy": "N 86%", "motion": "turns WN₄ groups"}, {"frequency_cm-1": 281, "symmetry": "A1 (∥ c)", "relative_intensity": 0, "raman_active": true, "kinetic_energy": "N 52%, Ca 44%"}, {"frequency_cm-1": 288, "symmetry": "B1 (∥ a)", "relative_intensity": 0, "raman_active": true, "kinetic_energy": "N 62%, Ca 31%", "motion": "turns WN₄ groups"}, {"frequency_cm-1": 338, "symmetry": "A2", "relative_intensity": null, "raman_active": true, "kinetic_energy": "N 69%, Ca 30%", "motion": "turns WN₄ groups"}, {"frequency_cm-1": 372, "symmetry": "A1 (∥ c)", "relative_intensity": 8, "raman_active": true, "kinetic_energy": "N 88%", "motion": "bends WN₄ groups"}, {"frequency_cm-1": 377, "symmetry": "B1 (∥ a)", "relative_intensity": 2, "raman_active": true, "kinetic_energy": "N 98%", "motion": "turns WN₄ groups"}, {"frequency_cm-1": 377, "symmetry": "B2 (∥ b)", "relative_intensity": 5, "raman_active": true, "kinetic_energy": "N 90%", "motion": "bends WN₄ groups"}, {"frequency_cm-1": 398, "symmetry": "A1 (∥ c)", "relative_intensity": 8, "raman_active": true, "kinetic_energy": "N 94%", "motion": "bends WN₄ groups"}, {"frequency_cm-1": 424, "symmetry": "B1 (∥ a)", "relative_intensity": 5, "raman_active": true, "kinetic_energy": "N 89%", "motion": "bends WN₄ groups"}, {"frequency_cm-1": 425, "symmetry": "B2 (∥ b)", "relative_intensity": 3, "raman_active": true, "kinetic_energy": "N 96%", "motion": "bends WN₄ groups"}, {"frequency_cm-1": 431, "symmetry": "A2", "relative_intensity": null, "raman_active": true, "kinetic_energy": "N 94%", "motion": "bends WN₄ groups"}, {"frequency_cm-1": 435, "symmetry": "A1 (∥ c)", "relative_intensity": 2, "raman_active": true, "kinetic_energy": "N 94%", "motion": "bends WN₄ groups"}, {"frequency_cm-1": 447, "symmetry": "B2 (∥ b)", "relative_intensity": 20, "raman_active": true, "kinetic_energy": "N 90%", "motion": "bends WN₄ groups"}, {"frequency_cm-1": 477, "symmetry": "B1 (∥ a)", "relative_intensity": 11, "raman_active": true, "kinetic_energy": "N 93%", "motion": "bends WN₄ groups"}, {"frequency_cm-1": 483, "symmetry": "A2", "relative_intensity": null, "raman_active": true, "kinetic_energy": "N 93%", "motion": "bends WN₄ groups"}, {"frequency_cm-1": 684, "symmetry": "A1 (∥ c)", "relative_intensity": 2, "raman_active": true, "kinetic_energy": "N 91%", "motion": "stretches W–N antisymmetrically"}, {"frequency_cm-1": 689, "symmetry": "B1 (∥ a)", "relative_intensity": 100, "raman_active": true, "kinetic_energy": "N 91%", "motion": "stretches W–N antisymmetrically"}, {"frequency_cm-1": 700, "symmetry": "A1 (∥ c)", "relative_intensity": 80, "raman_active": true, "kinetic_energy": "N 91%", "motion": "stretches W–N antisymmetrically"}, {"frequency_cm-1": 718, "symmetry": "B2 (∥ b)", "relative_intensity": 64, "raman_active": true, "kinetic_energy": "N 92%", "motion": "stretches W–N antisymmetrically"}, {"frequency_cm-1": 740, "symmetry": "B2 (∥ b)", "relative_intensity": 0, "raman_active": true, "kinetic_energy": "N 92%", "motion": "stretches W–N antisymmetrically"}, {"frequency_cm-1": 744, "symmetry": "A2", "relative_intensity": null, "raman_active": true, "kinetic_energy": "N 91%", "motion": "stretches W–N antisymmetrically"}, {"frequency_cm-1": 893, "symmetry": "A1 (∥ c)", "relative_intensity": 0, "raman_active": true, "kinetic_energy": "N 100%", "motion": "stretches W–N symmetrically"}, {"frequency_cm-1": 897, "symmetry": "B2 (∥ b)", "relative_intensity": 0, "raman_active": true, "kinetic_energy": "N 99%", "motion": "stretches W–N symmetrically"}]}, "structure": {"cell": {"a": 7.958, "b": 6.322, "c": 5.859}, "sites": [["Ba", "2a", 0, 0.1558, 0], ["Ca", "4b", 0.2452, 0.3281, 0.4891], ["W", "2a", 0, 0.8058, 0.4744], ["N", "2a", 0, 0.102, 0.5149], ["N", "2a", 0, 0.766, 0.1588], ["N", "4b", 0.195, 0.6808, 0.5943]], "relaxed_in": "r²SCAN", "starting_structure": "a calculated one from the Alexandria database"}, "ground_state": {"method": "r²SCAN", "program": "dft", "energy_above_hull_meV_per_atom": 44, "magnetic_order": "none"}, "notes_on_the_results": {"notes": ["The Born charges, as means over directions and each element's atoms, are 2.66 for Ba, 2.36 for Ca, 3.05 for W and −2.61 for N. A line's dipole needn't follow from the mean Born charges, since their principal values run from −4.65 to −1.60 for N.", "The remaining notes are on the crystal's structure and ground state.", "The crystal lies 44 meV per atom above another structure of this formula, one from the Materials Project in space group Pbca."]}, "run_times": {"this_property": ["r²SCAN DFPT Γ-point phonons, permittivity and Born charges with their ground state (16 atoms, 36 k-points, further k-points of its own for the field's response): 69 s on 16 vCPUs (Intel Xeon)."]}}